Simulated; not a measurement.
{"formula": "AlAs", "space_group": "P6_3/mmc", "property": "shifts of the vibrations at Γ with pressure", "method": {"name": "harmonic modes at Γ, from force constants by perturbation theory in r²SCAN, in cells with 2% less and more volume, with the shape and atoms relaxed", "program": "Our DFT code, with our own scripts for the modes and their slopes", "known_error": "In our only test on a metal, Sb, the slope was nearly twice the measured one, while in 14 insulators without moments, half of 62 measured slopes, all under 10 cm⁻¹ per GPa, were met within 0.4."}, "notes": ["A Grüneisen parameter is −d ln ν/d ln V, and a slope is that times the frequency over the bulk modulus, both at zero pressure and 0 K.", "In our tests, two codes' Grüneisen parameters differed by up to 0.15 for lines above 170 cm⁻¹, and mostly by up to 0.4 for those from 90 to 150, and none under 90 was compared. For a line near 90 cm⁻¹ that pressure softens fast, they were −5.9 and −4.4.", "In our tests on 20 non-magnetic metals in r²SCAN, 1.5 times the k-points along each axis changed the highest line's Grüneisen parameter by 3% or less in 18, and by 10 and 14% in the other two.", "The k-points can move a metal's low modes far: in our tests a denser mesh raised one by half in one metal, and made a large imaginary one real in another.", "The remaining notes are on the crystal's structure and ground state.", "A real form can lie above another if it is made at high pressure or temperature. DFT can also misrank two forms, as r²SCAN puts rutile above anatase, and hcp Co above bcc."], "caution": "Some of these results are doubtful; see the notes after them.", "structure": {"cell": {"a": 3.761, "c": 5.902}, "sites": [["Al", "2a", 0, 0, 0], ["As", "2c", "1/3", "2/3", 0.25]], "relaxed_in": "r²SCAN", "starting_structure": "a calculated one from the Materials Project"}, "values": {"highest_mode_slope_cm-1_per_GPa": 5.2, "highest_mode_gruneisen_parameter": 1.17, "least_gruneisen_parameter_of_modes_from_50_cm-1": 1.17, "modes": [{"frequency_cm-1": 164, "symmetry": "A2u", "allowed_in": "infrared", "gruneisen_parameter": 4.8, "slope_cm-1_per_GPa": 8.4, "kinetic_energy_and_motion": "Al 74%, As 26%; stretches Al–As"}, {"frequency_cm-1": 165, "symmetry": "E2u", "allowed_in": "neither Raman nor infrared", "gruneisen_parameter": 3.4, "slope_cm-1_per_GPa": 6.0, "kinetic_energy_and_motion": "Al 100%"}, {"frequency_cm-1": 167, "symmetry": "E2g", "allowed_in": "Raman", "gruneisen_parameter": 1.6, "slope_cm-1_per_GPa": 2.9, "kinetic_energy_and_motion": "As 100%"}, {"frequency_cm-1": 192, "symmetry": "B1g", "allowed_in": "neither Raman nor infrared", "gruneisen_parameter": 1.58, "slope_cm-1_per_GPa": 3.3, "kinetic_energy_and_motion": "As 100%"}, {"frequency_cm-1": 259, "symmetry": "E1u", "allowed_in": "infrared", "gruneisen_parameter": 2.17, "slope_cm-1_per_GPa": 6.1, "kinetic_energy_and_motion": "Al 74%, As 26%; stretches Al–As"}, {"frequency_cm-1": 412, "symmetry": "B2u", "allowed_in": "neither Raman nor infrared", "gruneisen_parameter": 1.17, "slope_cm-1_per_GPa": 5.2, "kinetic_energy_and_motion": "Al 100%"}], "bulk_modulus_GPa": 93, "percent_change_of_axes_for_1_percent_of_volume": {"a": 0.35, "c": 0.31}}, "measured": ["Measured: bulk modulus 73 GPa (NiAs type, high-pressure phase, extrapolated to zero pressure, EDXD)."], "ground_state": {"method": "r²SCAN", "program": "our DFT code", "energy_above_hull_meV_per_atom": 318, "magnetic_order": "none"}, "repeats": [{"of": "the vibrations' shifts with pressure", "report": ["The three cells' force constants were calculated again, by displacements in VASP with r²SCAN, which gives a Grüneisen parameter of 1.52 at 169 cm⁻¹ and 1.17 at 410 cm⁻¹. The strained cells and the bulk modulus are the first calculation's, and weren't repeated. The k-mesh is finer than the first calculation's, so a difference may come from the mesh as well as from the program."]}], "notes_on_the_results": {"notes": ["If it's really a metal, free electrons largely hide the infrared lines.", "A separate calculation of its harmonic spectrum, by frozen waves, found no imaginary mode at its own wavevectors.", "The remaining notes are on the crystal's structure and ground state.", "The crystal lies 318 meV per atom above another structure of this formula, a measured one (COD 1540257) in space group F-43m."]}, "run_times": {"this_property": ["Our DFT code, r²SCAN relaxation in a fixed cell, 7 runs (4 atoms, 3,300 k-points, 1 step): 5 to 8 s each on 16 vCPUs (AMD EPYC), summing to 41 s.", "Our DFT code, r²SCAN DFPT Γ-point phonons with their ground state, 3 runs (4 atoms, 3,300 k-points): 97 s to 2.5 min each on 16 vCPUs (AMD EPYC), summing to 5.8 min.", "Together these used 1.7 vCPU-hours."]}}